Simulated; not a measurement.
{"formula": "SrAl2GeO6", "space_group": "C2/c", "property": "point defect", "of": {"defect": "interstitial O"}, "method": {"name": "HSE06 supercell at one k-point, with the atoms held where r²SCAN left them after a search in PBEsol, and corrected for its size", "program": "VASP 6.6.1, with our DFT code for the band gap and the permittivities, and pydefect 0.10.1 for the correction"}, "notes": ["Charges from +2 to −2 were calculated, in a supercell of 80 atoms whose images lie 10.2 Å apart. There, at one mean-value k-point, away from Γ, VASP relaxed 16 defect structures with PBEsol, and then, with r²SCAN, the best at each charge that the defect held. A relaxation stops, often at its first step in the second functional, once it is predicted to gain under 4 meV more in the first or 8 meV in the second, and that gain is counted. One that runs out of steps may have up to 50 meV left. The size correction (after Kumagai and Oba) uses a static permittivity of 6.3 to 8.3 by axis.", "Each charge's spin was chosen at a k-point that splits degenerate levels, and in PBEsol unless another came close there, so a higher one may be the true one. Only its likeliest places were calculated, so a lower one may have been missed. Only the nearest neighbours are listed, so longer bonds may be left out.", "The remaining notes are on the crystal's structure and ground state.", "The gap in r²SCAN is typically 20 to 30% too narrow, by our tests."], "caution": "Some of these results are doubtful; see the notes after them.", "structure": {"cell": {"a": 9.625, "b": 10.931, "c": 5.618, "beta": 110.07}, "sites": [["Sr", "4e", 0, 0.1542, 0.25], ["Al", "8f", 0.2362, 0.08, 0.8419], ["Ge", "4e", 0, 0.6947, 0.25], ["O", "8f", 0.0779, 0.3739, 0.0439], ["O", "8f", 0.1354, 0.2117, 0.698], ["O", "8f", 0.179, 0.0229, 0.0849]], "relaxed_in": "r²SCAN", "starting_structure": "a calculated one from the Alexandria database"}, "values": {"host_band_gap_eV": 5.61, "stable_charges": [2, 1, 0, -2], "transition_levels": [{"charges": "+2/+1", "above_valence_band_eV": 0.42, "below_conduction_band_eV": 5.19}, {"charges": "+1/0", "above_valence_band_eV": 0.53, "below_conduction_band_eV": 5.08}, {"charges": "0/-2", "above_valence_band_eV": 2.86, "below_conduction_band_eV": 2.75}]}, "ground_state": {"method": "r²SCAN", "program": "our DFT code", "energy_above_hull_meV_per_atom": 60, "magnetic_order": "none"}, "notes_on_the_results": {"notes": ["VASP then ran HSE06 on five of the defect's structures and on the perfect cell, with the atoms held. Those are the states that were stable in r²SCAN or might become so, and the hybrid hasn't tested any other charge. The valence-band top is the perfect cell's highest level, moved by r²SCAN's step from its k-point to the true top, and the gap of 5.6 eV is HSE06's by our DFT code.", "As the Fermi level rises through the gap, the defect's charge goes from +2 to +1, then 0, then −2. (+2/+1) lies 0.42 eV above the valence-band top and 5.19 eV below the conduction-band bottom. (+1/0) lies 0.53 eV above the valence-band top and 5.08 eV below the conduction-band bottom. (0/−2) lies 2.86 eV above the valence-band top and 2.75 eV below the conduction-band bottom. It takes more than one electron at once (negative U), and there the charge −1 lies 0.46 eV higher.", "Counting from the valence-band top, the study from r²SCAN's energies, in the same gap, has (+2/+1) at 0.21 eV; (+1/0) at 0.73 eV; (0/−2) at 2.76 eV.", "At a charge of −2, it has 1 Ge at 1.85 Å, 2 Al at 2.00 Å and 3 Sr at 2.64 to 2.75 Å. At a charge of 0, it has 1 O at 1.51 Å and 1 Al at 1.79 Å, and one O atom has moved 0.8 Å away from it. At a charge of +1, with one unpaired electron and 83% of the atoms' spin on two O, it has 1 O at 1.40 Å. At a charge of +2, it has 2 O at 1.46 to 1.52 Å.", "At a charge of +2, HSE06 leaves a force of 1.8 eV/Å, net of any in the perfect cell, on an atom, so that state might gain up to some tenths of an eV by relaxing.", "The charge +1 is stable by only 0.06 eV, which is within this method's error, so it may not be stable at all. In the study in r²SCAN, the last hole at a charge of +2 and +1 is bound hardly more deeply, if at all, than one that traps itself in the perfect crystal, which gains 0.72 eV with its self-interaction avoided. So it may belong or pass to the host, and those charges may not be stable. HSE06 often makes so wide a gap too narrow, by a few tenths of an eV or, in the widest, by over 2 eV, so levels may lie further from one edge or both than is given, and one just inside the true gap may be missed."], "on_the_method": {"known_error": "This sort of defect wasn't checked systematically, but donors' levels deeper than 0.1 eV were 0.3 eV from measured ones on average, and anion vacancies' 0.5 eV."}}, "run_times": {"this_property": ["Our DFT code, r²SCAN single point (20 atoms, 36 k-points): 25 s on 4 vCPUs (Intel Xeon).", "Our DFT code, HSE06 single point (20 atoms, 24 k-points): 62 s on 16 vCPUs (Intel Xeon).", "Our DFT code, r²SCAN single point with band energies (20 atoms, 75 k-points, bands at 4 k-points): 32 s on 4 vCPUs (Intel Xeon).", "Our DFT code, r²SCAN DFPT Γ-point phonons, permittivity and Born charges with their ground state (20 atoms, 36 k-points, further k-points of its own for the field's response): 82 s on 16 vCPUs (Intel Xeon).", "pydefect, finite-size charge corrections, 19 runs: 2 to 3 s each on 4 vCPUs (AMD EPYC), summing to 42 s.", "Its runs, timed or not, include those on the perfect crystal, and the semilocal search for the defect's structures."]}}